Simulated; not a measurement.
{"formula": "Rb3SbSe3", "space_group": "P2_13", "property": "band gap under pressure", "method": {"name": "r²SCAN+rVV10, from cells of slightly less and more volume with the shape and atoms relaxed, at 0 K", "program": "dft", "known_error": "In our tests of r²SCAN on nine mostly stiff crystals without moments, the gap's dE/d ln V was on average 1.0 eV from the measured one and its dE/dP 7 meV per GPa, though a soft crystal's error per GPa can be many times that."}, "notes": ["The slopes leave out spin–orbit coupling, which can change them.", "The remaining notes are on the crystal's structure and ground state.", "The gap in r²SCAN+rVV10 is typically 20 to 30% too narrow, by our tests."], "caution": "Some of these results are doubtful; see the notes after them.", "values": {"gap_slope_with_pressure_meV_per_GPa": 3.2, "gap_slope_with_log_volume_eV": -0.05, "least_direct_gap_slope_with_log_volume_eV": 0.1, "hydrostatic_bulk_modulus_GPa": 14.8}, "structure": {"cell": {"a": 10.095}, "sites": [["Rb", "4a", 0.0733, 0.0733, 0.0733], ["Rb", "4a", 0.3126, 0.3126, 0.3126], ["Rb", "4a", 0.8196, 0.8196, 0.8196], ["Sb", "4a", 0.5293, 0.5293, 0.5293], ["Se", "12b", 0.0036, 0.2135, 0.3965]], "relaxed_in": "r²SCAN+rVV10", "starting_structure": "a measured one from the Crystallography Open Database"}, "ground_state": {"method": "r²SCAN+rVV10", "program": "dft", "energy_above_hull_meV_per_atom": 0, "band_gap_eV": 2.64, "band_gap_with_spin_orbit_eV": 2.56, "magnetic_order": "none"}, "notes_on_the_results": {"notes": ["With 2% less and more volume (steps of 0.02 in ln V), and the shape and atoms relaxed, the pressure changes by +0.31 and −0.28 GPa, which is a bulk modulus of 14.8 GPa.", "The r²SCAN+rVV10 gap changes by 0 meV when squeezed and by −2 meV when stretched, so dE/d ln V is −0.05 eV and dE/dP is 3.2 meV per GPa. The two sides differ, so that slope is rough.", "The least direct gap changes by −3 meV when squeezed and by +1 meV when stretched, so its dE/d ln V is 0.10 eV and its dE/dP is −6.7 meV per GPa. The two sides differ, so that slope is rough.", "A slope of under 1 eV in the volume is within the method's error, so even its sign is unsure."]}, "run_times": {"this_property": ["r²SCAN+rVV10 relaxation in a fixed cell, 3 runs (28 atoms, 54 k-points): from 20 s (1 step) to 63 s (5 steps) on 16 vCPUs (AMD EPYC), summing to 2.2 min.", "r²SCAN+rVV10 single point with band energies, 3 runs (28 atoms, 3×3×3 k-mesh, bands at 27 k-points): 40 to 48 s each on 16 vCPUs, summing to 2.2 min.", "Together these used 71 vCPU-minutes."]}}